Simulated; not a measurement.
{"formula": "CuTcO4Br", "space_group": "P-1", "property": "relaxed structure and formation energy", "method": {"name": "r²SCAN", "program": "dft", "known_error": "On layered and molecular crystals in our tests, it missed measured formation enthalpies by 0.09 eV per atom on average, and without dispersion forces made volumes 4% too large. Its competing phases and elements may have used any of our builds. Put on one zero, their energies agreed within 0.13 meV per atom in nine of ten, but about one magnetic run in fifty ended in another state."}, "notes": ["DFT took every step of the relaxation. No distortion of lower symmetry was looked for, except any that an order of spins or orbitals brings, so the crystal may be unstable against one.", "The hull is built from a list of measured and predicted phases of these elements, in the same method. Most of those were relaxed by a learned potential and then loosely by DFT, which in a few left the potential's cell as it was.", "In our tests the cohesive energies of 22 transition metals missed by 0.4 eV per atom on average, and a compound carries its elements' errors in proportion.", "The density takes Tc's mass number as 98.", "A label such as O1 counts that element's sites, in the structure's order.", "Our list of phases has no other structure of this formula, so none was compared.", "Technetium has no stable isotope, so this crystal is radioactive.", "A non-collinear magnetic order, of which none was calculated, may be lower.", "Its gap is called direct or indirect in the zone of the magnetic cell, which is twice as large as the crystal's primitive cell and folds its bands.", "r²SCAN can choose the wrong magnetic order, or give one to a crystal that really has none."], "caution": "Some of these results are doubtful; see the notes after them.", "values": {"formation_energy_eV_per_atom": -1.112, "energy_above_hull_meV_per_atom": 31, "cohesive_energy_eV_per_atom": 4.38, "band_gap_eV": 0.71, "gap_is_direct": false, "least_direct_gap_eV": 0.77, "density_g_per_cm3": 4.18, "volume_Å3_per_atom": 17.32, "magnetic_order": "antiferromagnetic", "kind_of_order_is_decided_in_this_method": true, "net_moment_μB_per_formula_unit": 0.0, "dimensions_of_bonding": 2, "is_polar": false, "nearest_neighbours_Å": {"Tc–O": 1.68, "Cu–O": 1.97, "Cu–Br": 2.38}, "neighbours": {"Cu": "3 O at 1.97 Å and 2 Br at 2.38 and 2.68 Å [CuO₃Br₂ square pyramid]", "Tc": "4 O (1 at 1.68, 2 at 1.73 and 1 at 1.74 Å) [TcO₄ tetrahedron]", "O1, O2 and O4": "1 Tc at 1.73 to 1.74 Å and 1 Cu at 1.97 Å (Tc–O–Cu 133 to 173°)", "O3": "1 Tc at 1.68 Å", "Br": "2 Cu at 2.38 and 2.68 Å (92° apart)"}, "shortest_distances_of_other_pairs_Å": {"Cu–Tc": 3.4, "Cu–Cu": 3.63}, "lowest_mixture_of_other_formulas": [{"formula": "CuTc2O8", "space_group": "P-1", "share_of_atoms": 0.786, "formation_energy_eV_per_atom": -1.334, "structure_is_by_analogy": true}, {"formula": "CuBr2", "space_group": "C2/m", "share_of_atoms": 0.214, "formation_energy_eV_per_atom": -0.443, "structure_is_from": "the Materials Project"}], "energy_above_that_mixture_meV_per_atom": 31}, "structure": {"cell": {"a": 6.354, "b": 6.451, "c": 6.709, "alpha": 108.07, "beta": 102.98, "gamma": 102.37}, "sites": [["Cu", "2i", 0.1381, 0.3071, 0.1098], ["Tc", "2i", 0.2695, 0.315, 0.6478], ["O", "2i", 0.1111, 0.3535, 0.8298], ["O", "2i", 0.1498, 0.3701, 0.4189], ["O", "2i", 0.2725, 0.0427, 0.5647], ["O", "2i", 0.4556, 0.5042, 0.2209], ["Br", "2i", 0.2494, 0.9177, 0.0191]], "relaxed_in": "r²SCAN", "before_relaxation": {"source": "a calculated one from the Alexandria database", "space_group": "C2/m", "cell": {"a": 13.544, "b": 6.705, "c": 6.281, "beta": 110.03}, "sites": [["Cu", "4i", 0.1423, 0, 0.14], ["Tc", "4i", 0.3437, 0, 0.7278], ["O", "4i", 0.2416, 0, 0.4652], ["O", "4i", 0.4619, 0, 0.6866], ["O", "8j", 0.1643, 0.2836, 0.118], ["Br", "4i", 0.035, 0, 0.7343]]}}, "notes_on_the_results": {"notes": ["The crystal's relaxation began in space group C2/m with 14 atoms in the primitive cell, and didn't keep that symmetry.", "Through its 3 O and 2 Br, Cu shares an edge with 1 Cu, and corners with 3 Tc. Through its 4 O, Tc shares corners with 3 Cu.", "The strongest bonds, judged by their lengths, form layers, and the shortest contact between those is Cu–O at 2.95 Å.", "The formation energy is relative to fcc Cu, hcp Tc, O₂ molecules and solid Br₂.", "Without a U, the gap in r²SCAN of a compound with moments on an open d shell can be several times too narrow."]}, "run_times": {"relaxation_and_ground_state": ["The learned potential PET-MAD, first guess at the structure, which DFT may not use (14 atoms): 9 s on 4 vCPUs (AMD EPYC).", "r²SCAN single point, 10 runs (14 atoms): from 10 s (48 k-points, light settings) to 38 s (162 k-points) on 4 vCPUs (Intel Xeon), summing to 3.5 min.", "r²SCAN single point, 57 runs: from 7 s (14 atoms, 96 k-points, spin-polarised, light settings) to 72 s (28 atoms, 96 k-points, spin-polarised) on 16 vCPUs (Intel Xeon), summing to 19 min.", "r²SCAN relaxation, 37 runs: from 8 s (14 atoms, 48 k-points, 2 steps) to 4.8 min (28 atoms, 90 k-points, spin-polarised, 6 steps) on 16 vCPUs, summing to 40 min.", "r²SCAN single point with band energies, 2 runs (28 atoms, 90 k-points, spin-polarised): 68 s (bands at 39 k-points) and 2.2 min (bands at 174 k-points) on 16 vCPUs (Intel Xeon).", "Together these used 17 vCPU-hours."]}}